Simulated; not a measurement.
{"formula": "Ni2Cu3Au4", "space_group": "C2/m", "property": "electric field gradients and quadrupole couplings", "method": {"name": "r²SCAN", "program": "our DFT code", "known_error": "These runs use's own PAW data, which differ from the ground state's."}, "notes": ["The gradients are for atoms at rest. Vzz is the tensor's principal value of largest size. A coupling is the size of eQVzz/h, for the isotope's tabulated quadrupole moment Q (Stone, IAEA, INDC(NDS)-0833, 2021). A site's number counts its element's sites in the structure's order.", "Spin–orbit coupling is left out, which can move the gradients at and beside Au. In our tests it moved some heavy elements' by next to nothing, and Bi's in Bi₂Se₃ by over half.", "At Ni, Cu1 and Cu2, a coarser mesh of k-points may change the gradient by up to a quarter, or by 0.04 × 10²¹ V/m² where it is small."], "caution": "Some of these results are doubtful; see the notes after them.", "structure": {"cell": {"a": 8.165, "b": 3.945, "c": 8.011, "beta": 103.32}, "sites": [["Ni", "4i", 0.3231, 0, 0.7691], ["Cu", "2a", 0, 0, 0], ["Cu", "4i", 0.3361, 0, 0.452], ["Au", "4i", 0.0128, 0, 0.3322], ["Au", "4i", 0.3362, 0, 0.1127]], "relaxed_in": "r²SCAN", "starting_structure": "a calculated one from the Alexandria database"}, "values": {"sites": {"Ni": {"Vzz_1e21_V_per_m2": -1.53, "asymmetry": 0.31, "isotope": "61Ni", "quadrupole_coupling_size_MHz": 6.0, "highest_NQR_line_MHz": 3.05}, "Cu1": {"Vzz_1e21_V_per_m2": -0.34, "asymmetry": 0.5, "isotope": "63Cu", "quadrupole_coupling_size_MHz": 1.81, "highest_NQR_line_MHz": 0.94}, "Cu2": {"Vzz_1e21_V_per_m2": -0.69, "asymmetry": 0.87, "isotope": "63Cu", "quadrupole_coupling_size_MHz": 3.66, "highest_NQR_line_MHz": 2.05}, "Au1": {"Vzz_1e21_V_per_m2": -2.0, "asymmetry": 0.59, "Vzz_axis": "at 41° to its shortest bond (to Cu)", "isotope": "197Au", "quadrupole_coupling_size_MHz": 26.5, "highest_NQR_line_MHz": 14.0}, "Au2": {"Vzz_1e21_V_per_m2": 5.36, "asymmetry": 0.07, "Vzz_axis": "at 48° to its shortest bond (to Cu)", "isotope": "197Au", "quadrupole_coupling_size_MHz": 70.9, "highest_NQR_line_MHz": 35.5}}}, "ground_state": {"method": "r²SCAN", "program": "our DFT code", "energy_above_hull_meV_per_atom": 75, "magnetic_order": "none"}, "notes_on_the_results": {"notes": ["By Löwdin's projections in our DFT code, Au1's d orbitals hold 9.73 electrons, and dxy + dx²−y² − (dxz + dyz)/2 − dz² is 0.00, with z along the axis of Vzz; Au2's d orbitals hold 9.74 electrons, and dxy + dx²−y² − (dxz + dyz)/2 − dz² is −0.01, with z along the axis of Vzz. These counts move charge from anions to cations, so they compare only between sites with like neighbours, and to about 0.03 electron. A positive imbalance makes Vzz more positive, but uneven p orbitals, which aren't counted, often outweigh it.", "The gradient at Au1 and Au2 is less sure than the known error says. Those of linear gold(I) were 11 to 38% too small, and those of square-planar gold(III) up to 1.9 mm/s off, most of all where the measured one is near zero.", "The gradient at Ni is less sure than the known error says. In our repeats of gradients over 0.3 × 10²¹ V/m² that passed our other checks, our DFT code's and VASP's sizes differed by over a quarter at 17 of 48 sites of Ni, against 4% of the sites of most other elements.", "Where the asymmetry is near 1, Vzz's sign and axis say little."]}, "run_times": {"this_property": ["Our DFT code, r²SCAN single point with electric field gradients (9 atoms, 3,456 k-points): 2.0 min on 16 vCPUs (Intel Xeon).", "Our DFT code, r²SCAN single point with electric field gradients on a coarser k-mesh as a check (9 atoms, 1,536 k-points): 3.7 min on 4 vCPUs (Intel Xeon).", "Our DFT code, r²SCAN single point (9 atoms, 768 k-points): 26 s on 16 vCPUs (AMD EPYC).", "Together these used 54 vCPU-minutes."]}}